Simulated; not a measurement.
{"formula": "La2Ti2O7", "space_group": "P2_1", "property": "the electronic and static permittivities, Born charges and optical vibrations at Γ", "method": {"name": "the dielectric response, starting from the crystal as relaxed in PBE0", "program": "our DFT code", "run_in": "PBE0", "by_quantity": ["birefringence: PBE0, of the electrons alone, at long wavelengths; in size", "refractive index: PBE0, of the electrons alone, at long wavelengths"], "in_general": "Perturbation theory gives the electronic permittivity and, except in most magnets, the Born charges. Where it can't take the ground state's functional, another stands in. Harmonic vibrations give the ions' part. Against measurements, r²SCAN's electronic permittivity was typically 5% off (HSE06's 2%), at worst 31% high or 66% low, and the top frequency 3%. Across 120 crystals, r²SCAN's static permittivity was typically 4% off below 20, and 21% above. Our DFT code gives the electrons' response and force constants. A repeat uses VASP. Our own scripts take slopes where runs give only forces or Berry phases, impose symmetry and sum rules, find the modes, and apply Gonze and Lee's formulas.", "caveats": ["Our DFT code calculated the response to a field and the vibrations at Γ by perturbation theory in PBE0, for the relaxed crystal. The force constants come from a coarser k-mesh than usual, and are corrected by the change that r²SCAN shows between the two. The field's k-mesh was a little too coarse. So the response is corrected by two thirds of the change that r²SCAN shows from that mesh to a converged one, since HSE06's electronic permittivity changed by about that share in our tests.", "Those differ slightly, which adds to the error of any difference between the runs, and can by itself fail a check."]}, "structure": {"cell": {"a": 7.739, "b": 5.554, "c": 13.102, "beta": 98.51}, "sites": [["La", "2a", 0.1474, 0, 0.0791], ["La", "2a", 0.227, 0.5956, 0.4039], ["La", "2a", 0.2792, 0.1013, 0.6147], ["La", "2a", 0.3504, 0.5482, 0.8867], ["Ti", "2a", 0.0319, 0.5891, 0.6193], ["Ti", "2a", 0.0763, 0.0566, 0.8216], ["Ti", "2a", 0.4166, 0.5512, 0.1748], ["Ti", "2a", 0.4728, 0.0906, 0.379], ["O", "2a", 0.0348, 0.3385, 0.5177], ["O", "2a", 0.0287, 0.9004, 0.6856], ["O", "2a", 0.0848, 0.7968, 0.9061], ["O", "2a", 0.1041, 0.3911, 0.725], ["O", "2a", 0.1229, 0.2755, 0.9288], ["O", "2a", 0.174, 0.6385, 0.1951], ["O", "2a", 0.2234, 0.0541, 0.3929], ["O", "2a", 0.2731, 0.6688, 0.5928], ["O", "2a", 0.3271, 0.0229, 0.8072], ["O", "2a", 0.3824, 0.279, 0.1065], ["O", "2a", 0.405, 0.7638, 0.062], ["O", "2a", 0.4375, 0.4053, 0.3162], ["O", "2a", 0.4748, 0.3377, 0.5199], ["O", "2a", 0.4919, 0.8973, 0.272]], "relaxed_in": "PBE0", "starting_structure": "a measured one from the Crystallography Open Database"}, "values": {"electronic_permittivity": 4.69, "static_permittivity": 55.5, "refractive_index": 2.165, "birefringence": 0.086, "lowest_optical_vibration_at_Γ_in_cm⁻¹": 43, "highest_vibration_at_Γ_without_the_longitudinal_shift_in_cm⁻¹": 818, "highest_vibration_at_Γ_with_the_longitudinal_shift_in_cm⁻¹": 850}, "notes_on_the_results": {"notes": ["Our DFT code calculated the response to a field and the vibrations at Γ by perturbation theory in PBE0, for the relaxed crystal. The force constants come from a coarser k-mesh than usual, and are corrected by the change that r²SCAN shows between the two. The field's k-mesh was a little too coarse. So the response is corrected by two thirds of the change that r²SCAN shows from that mesh to a converged one, since HSE06's electronic permittivity changed by about that share in our tests. Uncorrected, its mean is 4.65.", "Electronic permittivity ε∞, with the ions held: 4.79 along b, and from 4.45 to 4.82 in the plane of a and c, with a mean of 4.69. Well below the gap and above the vibrations, the mean gives a refractive index of 2.165, and the birefringence is 0.086.", "Born charges in e, as means over directions, with their range over an element's sites: La +4.05 to +4.43, Ti +5.32 to +5.51, O −2.97 to −2.52.", "Static permittivity, with the ions free and the cell held: 50.6 along b, and from 34.8 to 81.1 in the plane of a and c, with a mean of 55.5. Of the 50.8 that the ions add to the mean, 7.24 comes from the vibration at 191 cm⁻¹ (kinetic energy 48% Ti and 42% O), 5.99 from that at 44 cm⁻¹ (78% La and 14% O) and 5.57 from that at 117 cm⁻¹ (49% Ti and 43% La). The lowest vibration that adds 0.1 or more is at 43 cm⁻¹ (77% La and 14% O), and adds 2.59. The polar vibrations' mean frequency, weighted by what each adds and taken over inverse squares, is 85 cm⁻¹.", "Optical vibrations at Γ, without the longitudinal shift, run from 43 to 818 cm⁻¹, and number 129. The lowest one's kinetic energy is 77% La and 14% O, and the highest one's 86% O and 13% Ti. With the field that a long polar wave brings, the highest frequency in any direction is 850 cm⁻¹, and that vibration's kinetic energy is 79% O and 20% Ti."]}, "run_times": {"this_calculation": ["Our DFT code, PBE0 DFPT Γ-point phonons with their ground state (44 atoms, 9 k-points): 2.4 h on 32 vCPUs (AMD EPYC).", "Our DFT code, r²SCAN DFPT Γ-point phonons with their ground state, 2 runs (44 atoms): 2.8 min (9 k-points) and 3.0 min (18 k-points) on 16 vCPUs.", "Our DFT code, PBE0 single point (44 atoms, 6 k-points): 60 s on 16 vCPUs (Intel Xeon).", "Our DFT code, PBE0 DFPT permittivity and Born charges with their ground state (44 atoms, 6 k-points): 9.9 min on 16 vCPUs (AMD EPYC).", "Our DFT code, r²SCAN DFPT permittivity and Born charges with their ground state (44 atoms, 6 k-points): 4.8 min on 16 vCPUs (Intel Xeon).", "Our DFT code, r²SCAN DFPT permittivity and Born charges with their ground state (44 atoms, 18 k-points, further k-points of its own for the field's response): 1.8 min on 16 vCPUs (Intel Xeon).", "Together these used 83 vCPU-hours."]}}